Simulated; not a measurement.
{"formula": "Mg3Sn", "space_group": "P6_3/mmc", "property": "lattice thermal conductivity", "of": {"temperature_K": 300}, "method": {"name": "the phonons' Boltzmann equation with three-phonon, four-phonon and isotope scattering but none by electrons, and wave-like tunnelling between branches, on forces from r²SCAN", "program": "The DFT code, phono3py 4.13 and FourPhonon 1.3, with our own scripts for the force constants", "known_error": "In our test on six metals, against the lattice's part in published calculations that have the electrons' scattering, three came within 15% and three were about 2 to 4 times too high, and four carbides and nitrides that we checked for their high values were 4 to 9 times too high."}, "notes": ["The conductivity is a mean over directions, for the perfect lattice as it is at 0 K, whether or not that survives to this temperature.", "The force constants were fitted to the forces in 78 randomly displaced supercells, without the long-range forces of Born charges, which need a gap.", "In r²SCAN the crystal has no gap, or one of under 0.1 eV. Heat that electrons carry, which is most of a good metal's, is left out, and so is their scattering of phonons. In our test, InAs, InSb and black phosphorus, whose calculated gaps are under 0.1 eV, came within 13% of their measured conductivities. Cu, TiC and θ-TaN came within 15% of the lattice's part in published calculations that have that scattering, but W was 4 times as high. Al was about 2 to 3.5 times as high as published even without it.", "The strongest bonds set the cubic forces' share, which says little of a loosely held atom.", "The carriers' medians are weighted by the heat that each mode carries, and that of the free path needn't be the product of the other two. These medians follow whichever modes still carry the heat, so more scattering can raise them.", "Branches are counted from the lowest at each wavevector.", "The phonons' mesh has 1,573 wavevectors, and a listed mode's share of the heat is that of all its equivalent wavevectors together. The modes nearest Γ also stand for the longer waves that the mesh misses, so their shares, and those of the lowest frequencies, depend on the mesh.", "Tunnelling between branches is in the conductivity, and is left out of the shares of the heat and of the medians. Tunnelling isn't calculated again for any figure in grains, with one isotope or without four-phonon scattering.", "The grains' walls are taken to scatter every phonon.", "The heat capacity and the diffusivity too are the vibrations' alone.", "The supercells' electrons are smeared by 0.2 eV, which weakens any anomaly that comes from the Fermi surface.", "Wavevectors q are in the reciprocal axes of the conventional cell.", "The values leave out spin–orbit coupling.", "The remaining notes are on the crystal's structure and ground state.", "A real form can lie above another if it is made at high pressure or temperature. DFT can also misrank two forms, as r²SCAN puts rutile above anatase, and hcp Co above bcc."], "caution": "Some of these results are doubtful; see the notes after them.", "structure": {"cell": {"a": 6.281, "c": 5.194}, "sites": [["Mg", "6h", 0.8343, 0.6686, 0.25], ["Sn", "2c", "1/3", "2/3", 0.25]], "relaxed_in": "r²SCAN", "starting_structure": "a calculated one from the Materials Project"}, "values": {"conductivity_W_per_m_K": 1.8, "conductivity_by_axis_W_per_m_K": {"a": 1.7, "b": 1.7, "c": 1.9}, "isotopically_pure_conductivity_W_per_m_K": 1.8, "conductivity_in_100_nm_grains_W_per_m_K": 1.6, "lattice_thermal_diffusivity_mm2_per_s": 1.0, "isochoric_heat_capacity_MJ_per_m3_K": 1.77, "heat_carriers": {"median_free_path_nm": 4.4, "median_speed_km_per_s": 2.1, "median_lifetime_ps": 2.3, "percent_of_heat_capacity_that_carries_half_the_heat": 4.0}, "frequency_below_which_heat_is_carried_cm-1": {"50%": 62, "90%": 190}, "percent_of_heat_by_frequency_cm-1": {"0 to 25": 11, "25 to 50": 28, "50 to 75": 19, "75 to 100": 6, "100 to 125": 3, "125 to 150": 8, "150 to 175": 9, "175 to 200": 7, "200 to 225": 3, "over 225": 4}, "percent_of_heat_by_branch": {"1": 16, "2": 18, "3": 25, "4": 2, "5": 2, "6": 1, "7 to 24": 35}, "modes_that_carry_the_most_heat": [{"branch": 3, "at": "q = (1/11, 0, 0)", "equivalent_wavevectors": 6, "frequency_cm-1": 25, "speed_km_per_s": 4.5, "lifetime_ps": 21, "percent_of_heat": 4.7}, {"branch": 3, "at": "q = (1/11, 0, 1/13)", "equivalent_wavevectors": 12, "frequency_cm-1": 31, "speed_km_per_s": 4.0, "lifetime_ps": 12, "percent_of_heat": 3.7}, {"branch": 2, "at": "q = (1/11, 0, 0)", "equivalent_wavevectors": 6, "frequency_cm-1": 13, "speed_km_per_s": 2.3, "lifetime_ps": 39, "percent_of_heat": 2.2}, {"branch": 1, "at": "q = (1/11, 0, 1/13)", "equivalent_wavevectors": 12, "frequency_cm-1": 16, "speed_km_per_s": 2.2, "lifetime_ps": 19, "percent_of_heat": 1.7}, {"branch": 3, "at": "q = (1/11, 1/11, 1/13)", "equivalent_wavevectors": 12, "frequency_cm-1": 46, "speed_km_per_s": 4.0, "lifetime_ps": 6.6, "percent_of_heat": 1.6}, {"branch": 2, "at": "q = (1/11, 0, 1/13)", "equivalent_wavevectors": 12, "frequency_cm-1": 18, "speed_km_per_s": 2.4, "lifetime_ps": 14, "percent_of_heat": 1.5}, {"branch": 3, "at": "q = (2/11, 0, 1/13)", "equivalent_wavevectors": 12, "frequency_cm-1": 52, "speed_km_per_s": 3.9, "lifetime_ps": 5.7, "percent_of_heat": 1.2}, {"branch": 3, "at": "q = (1/11, 1/11, 0)", "equivalent_wavevectors": 6, "frequency_cm-1": 43, "speed_km_per_s": 4.1, "lifetime_ps": 8.7, "percent_of_heat": 1.2}], "heat_capacity_weighted_anharmonic_linewidth_percent_of_frequency": 4.4, "cubic_forces_at_classical_thermal_displacements_percent_of_harmonic": 22, "four_phonon_percent_of_heat_carrying_phonons_scattering": 7, "tunnelling_percent_of_conductivity": 17}, "ground_state": {"method": "r²SCAN", "program": "dft", "energy_above_hull_meV_per_atom": 83, "magnetic_order": "none"}, "notes_on_the_results": {"notes": ["The conductivity would be 7% higher without four-phonon scattering, and 3% lower in the relaxation-time approximation.", "Our own correction for the longest sound waves, which phono3py's mesh samples poorly, gives 6% of the conductivity.", "At 300 K its phonons are strongly damped. Heat then also shifts their frequencies, which is left out, and can change the value by a third or more.", "A separate calculation of its harmonic spectrum, by frozen waves, found no imaginary mode at its own wavevectors.", "The remaining notes are on the crystal's structure and ground state.", "Another structure of this formula, one from the Materials Project in space group Pm-3m, lies 32 meV per atom below the crystal."]}, "run_times": {"this_property": ["Drawing of randomly displaced supercells: 1 s on 4 vCPUs (Intel Xeon).", "r²SCAN single point, 82 runs: from 10 s (24 atoms, 24 k-points) to 2.7 min (40 atoms, 84 k-points) on 16 vCPUs, summing to 1.9 h.", "phono3py and FourPhonon, phonon Boltzmann transport with three-phonon scattering and randomly sampled four-phonon processes, after a fit of force constants to given forces (8 atoms, 1,573 three-phonon q-points): 4.2 min on 16 vCPUs (AMD EPYC).", "Together these used 31 vCPU-hours."]}}